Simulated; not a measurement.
{"formula": "MoNiPt2", "space_group": "I4/mmm", "property": "orbital make-up of the electronic states", "method": {"name": "r²SCAN, with Löwdin's projections of the states", "program": "our DFT code", "known_error": "In our tests on 61 crystals, our DFT code and VASP agreed within 0.05 eV on a centre and 1 point on a share nine times in ten, but another choice of orbitals often changes a share by 10 to 60% of itself, and typically moves a centre by 0.1 eV, or by 0.3 for an early metal's d and 0.7 for a metal's p."}, "notes": ["Our DFT code projects the states on free atoms' orbitals, made orthogonal by Löwdin's method, and our own script averages over energy, so counts and shares are approximate.", "A shell's centre is the mean energy of the middle 80% of its filled states, over all its element's atoms, and its marks are the means around their 10% and 90% points. Its count includes its share of the bonds, so a formally empty shell has one too.", "Energies are from the Fermi level, and states are counted down to −12 eV, or −17 for Mo 4d. A shell may have gaps between its marks, so its centre is a mean and needn't be a level. Weight in a distant band can pull a mark far out, and the centre too.", "Densities of states are of both spins, and are converged to about 5%, except beside narrow peaks and in dips. Those at the Fermi level are averaged over about 0.1 eV, so beside a steep edge they take in its tail.", "The rest of the states lies in shells that aren't named, such as most elements' outer s, or in no orbital, as between the atoms. Most metals' empty p shells aren't projected on, so their neighbours' counts and shares take in part of that weight.", "These states are calculated without spin–orbit coupling, which would split Pt 5d."], "caution": "The crystal's structure or ground state is in some doubt; see the notes after the results.", "values": {"filled_shells": {"Mo 4d": {"electrons_per_atom": 5.2, "centre_eV": -3.3, "lower_mark_eV": -6.4, "upper_mark_eV": -0.5}, "Ni 3d": {"electrons_per_atom": 8.8, "centre_eV": -1.77, "lower_mark_eV": -3.9, "upper_mark_eV": -0.7}, "Pt 5d": {"electrons_per_atom": 8.8, "centre_eV": -4.38, "lower_mark_eV": -6.5, "upper_mark_eV": -1.7}}, "states_at_the_fermi_level_per_eV_per_atom": 0.69, "mean_states_per_eV_per_atom_in_ranges_from_the_fermi_level": {"−1.5 to 0 eV": 1.1, "−0.3 to 0 eV": 0.73, "0 to 0.3 eV": 0.73, "0 to 1.5 eV": 0.95}, "shares_at_the_fermi_level_percent": {"Mo 4d": 48, "Pt 5d": 23, "Ni 3d": 22, "the rest": 7}, "states_at_the_fermi_level_per_eV_per_atom_of_its_element": {"Mo 4d": 1.32, "Ni 3d": 0.6, "Pt 5d": 0.32}}, "structure": {"cell": {"a": 3.798, "c": 7.789}, "sites": [["Mo", "2a", 0, 0, 0], ["Ni", "2b", 0, 0, 0.5], ["Pt", "4d", 0, 0.5, 0.25]], "relaxed_in": "r²SCAN", "starting_structure": "a calculated one from the Alexandria database"}, "ground_state": {"method": "r²SCAN", "program": "our DFT code", "energy_above_hull_meV_per_atom": 35, "magnetic_order": "ferromagnetic"}, "notes_on_the_results": {"notes": ["Within 1.5 eV of the Fermi level the density of states, per eV and atom and averaged over about 0.1 eV, is highest (1.61) at −0.80 eV. Within 1.5 eV of the Fermi level it is lowest (0.69) at the Fermi level.", "The remaining notes are on the crystal's structure and ground state.", "DFT often gives a metal weak moments that the real one lacks, so this one's may not be real."]}, "run_times": {"this_property": ["Our DFT code, r²SCAN single point with density of states (4 atoms, 10×10×10 k-mesh, 19×19×19 k-mesh for the density of states, spin-polarised): 15 s on 16 vCPUs (AMD EPYC)."]}}